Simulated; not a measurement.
{"material": "amorphous SiO₂/largely crystalline HfO₂ with an oxide layer of 50% Sr and 50% Ta", "family": "dipole layers between amorphous silica and largely crystalline hafnia", "design": {"dopant": "Ta", "codopant": "Sr", "share": 50}, "added_cations_1e14_per_cm2": {"Sr": 3.63, "Ta": 3.63}, "method": "Learned potentials made this structure. NEP89 quenched the two films, and PET-MAD relaxed them, and then, with every mass set to 25 u, melted the middle of the stack at 5000 K, held it at 3200 K for 4.5 ps, cooled it to 1400 K in 9 ps and then to 100 K, and relaxed it. r²SCAN at 500 eV (PAW, Γ point, dipole correction) then relaxed it for up to 12 steps, towards 0.12 eV/Å. Atoms tagged 0 stayed where the potentials put them, and those tagged 2 moved as one body. The undoped stacks' and crystalline oxides' values were calculated beforehand in the DFT code, with the same PAW files. A threshold shift is the vacuum step of a blank, which is the same stack with a layer of HfO₂, less this stack's.", "check_against_measurements": "This method missed its check: for six elements, differences between mean shifts were 0.32 V off, where 0.25 was allowed and predicting no change gives 0.44. That supports a large change's direction, and not its size. The other quantities are unchecked. Measured with Sr alone, in other stacks: the most negative of five caps of unknown dose (Kirsch et al., Applied Physics Letters, 2008), whose shifts were 0.25 to 0.6 V in size (Sivasubramani et al., VLSI Symposium 2007).", "limits": "There is no silicon channel, gate metal or fixed charge, and the layer was put at the interface by hand. The potentials have no explicit long-range electrostatics. PET-MAD's energies favour large dipoles more than r²SCAN's do, so it probably exaggerates differences between layers. The slab's free faces can set its gap. The melt's height is fixed by an assumed volume for each oxide, which the added thickness mostly repeats.", "note": "This is one small glass. Its step scatters from glass to glass by 0.6 to 1.2 V, depending on the layer, so only the mean of many is a prediction. A state's shares are as the DFT code divides it among the atoms, and another division would give other shares.", "zero_of_the_shifts": "The blank only adds HfO₂ to HfO₂, which should shift nothing, yet its vacuum step lies 0.26 ± 0.05 V from that of the stack with no layer, for an unknown cause. So the zero of these shifts is unsure by about that much, and those from the blank were mostly more negative than the measured ones.", "threshold_shift_of_all_cells_V": {"mean": -0.627, "standard_error": 0.074, "cells": 128, "mean_from_the_stack_with_no_layer": -0.362}, "r2SCAN": {"vacuum_step_hafnia_less_silica_eV": -0.308, "slab_gap_eV": 3.839, "highest_filled_state_shares": {"O": 0.95, "Si": 0.0, "Hf": 0.05, "Sr": 0.0, "Ta": 0.0}, "lowest_empty_state_shares": {"O": 0.35, "Si": 0.01, "Hf": 0.02, "Sr": 0.0, "Ta": 0.62}, "threshold_shift_V": -1.382, "largest_force_left_eV_per_angstrom": 0.062, "dopants": {"Sr": {"effective_coordination_number": 5.3, "oxygen_bond_angstrom": 2.522, "share_of_its_oxygens_on_Si": 0.2, "share_of_its_oxygens_on_Hf": 0.6}, "Ta": {"effective_coordination_number": 4.75, "oxygen_bond_angstrom": 1.923, "share_of_its_oxygens_on_Si": 0.11, "share_of_its_oxygens_on_Hf": 0.63}}, "Si_O_Si_bridges": 47, "oxygens_on_one_Si": 3, "O_O_bonds": 0}, "structure_from_the_learned_potentials": {"cell_angstrom": [10.5, 10.5, 29.0], "elements": "O O O O O O O O O Si O O Si Si O Si Si Si O O O O O O O Si O O O O O Si O O O O O O O O O O Si Si Si O Si O O O Si O O O Si Si O O Si Si Si O Si O Si Si O O Si O Si Si O Hf O O O O O O O Hf Hf O O O Hf Hf O Hf O O O Hf Hf O Hf O O O Hf O O O O O O Hf O O O O Hf O O Hf O Hf Hf O O O O Hf O Hf O O O O O Hf O Hf Hf O Hf Hf O Hf O Hf O O Sr O O O Sr O Sr O O O O O Ta O O O Ta O O Ta Sr Ta", "tags": "1001000100101011101011011101100011011110001100100000001011101111101100002221211212211121211222111111121212112122211111221221121112222212212221221111111111111111111111", "positions_angstrom": [[2.896, 2.047, 10.109], [7.977, 2.748, 6.668], [0.426, 9.484, 7.25], [9.434, 9.716, 16.558], [2.584, 2.646, 5.541], [4.185, 0.449, 6.002], [9.515, 9.741, 5.064], [1.649, 5.636, 9.706], [2.039, 4.202, 7.567], [7.746, 1.691, 7.864], [10.03, 10.201, 12.121], [6.371, 1.012, 7.407], [2.356, 0.786, 9.24], [0.568, 9.525, 5.624], [7.074, 5.847, 14.914], [5.348, 5.169, 9.463], [1.311, 5.232, 11.216], [9.56, 9.828, 8.038], [5.622, 0.556, 9.986], [1.297, 8.131, 5.127], [8.562, 6.166, 9.89], [3.292, 10.012, 9.39], [8.597, 4.931, 5.427], [9.808, 7.805, 11.585], [7.562, 2.186, 9.39], [2.655, 2.436, 11.659], [0.085, 3.268, 6.039], [8.023, 5.827, 12.472], [5.903, 6.416, 10.303], [8.351, 9.051, 7.283], [9.152, 0.88, 7.868], [5.559, 10.349, 6.66], [4.055, 2.53, 12.446], [10.239, 5.167, 11.535], [2.138, 6.81, 7.302], [1.069, 0.283, 10.107], [9.464, 9.326, 9.559], [6.599, 2.34, 11.778], [7.515, 8.371, 11.23], [9.245, 4.48, 8.011], [2.243, 1.184, 7.693], [7.773, 6.522, 7.378], [9.108, 6.351, 11.39], [6.069, 7.682, 11.281], [9.147, 3.828, 6.502], [1.614, 5.299, 5.244], [5.363, 3.381, 11.963], [8.038, 7.598, 5.041], [1.598, 0.23, 5.291], [6.657, 4.666, 8.638], [1.607, 3.85, 6.049], [4.051, 5.562, 8.56], [10.165, 6.702, 6.407], [6.602, 9.758, 5.52], [6.939, 1.275, 10.582], [1.216, 6.734, 5.967], [1.614, 1.366, 12.39], [5.818, 7.146, 12.807], [4.858, 9.73, 9.449], [2.69, 1.112, 6.124], [6.656, 5.841, 13.38], [1.99, 6.341, 12.158], [8.922, 9.298, 11.107], [4.97, 8.683, 10.67], [1.056, 10.451, 11.706], [8.066, 5.465, 8.558], [4.918, 4.035, 10.546], [7.996, 0.257, 11.168], [8.619, 6.443, 6.005], [5.19, 9.317, 7.892], [2.451, 5.576, 8.315], [8.099, 9.102, 5.671], [5.608, 3.984, 22.142], [4.139, 7.485, 23.529], [2.843, 2.238, 23.904], [4.528, 3.982, 18.273], [5.285, 9.234, 23.954], [6.963, 5.818, 20.289], [9.497, 2.332, 20.162], [8.138, 3.986, 21.952], [7.029, 4.206, 18.306], [6.725, 5.734, 22.432], [1.474, 2.238, 22.429], [1.73, 3.942, 18.296], [9.475, 5.823, 20.035], [1.662, 7.645, 18.363], [1.475, 9.236, 22.427], [0.456, 5.784, 18.59], [0.036, 2.234, 23.956], [3.043, 0.418, 19.77], [4.256, 5.732, 20.179], [2.844, 9.239, 23.902], [2.842, 5.741, 23.903], [4.138, 0.484, 23.532], [8.397, 4.06, 19.828], [1.724, 2.23, 20.252], [3.136, 3.913, 19.826], [0.818, 2.197, 16.615], [4.301, 0.721, 17.985], [6.728, 7.516, 18.243], [5.511, 9.26, 17.836], [2.888, 7.486, 21.944], [4.102, 8.97, 16.417], [5.283, 5.734, 23.954], [9.623, 7.317, 17.979], [8.093, 5.737, 23.908], [6.943, 2.276, 20.179], [5.685, 2.258, 18.504], [0.358, 3.987, 22.142], [7.108, 9.207, 20.384], [0.359, 7.487, 22.141], [0.037, 9.236, 23.954], [9.389, 7.486, 23.534], [1.448, 0.4, 18.411], [9.745, 4.109, 18.127], [5.621, 5.708, 18.72], [8.597, 1.536, 15.017], [0.221, 9.229, 17.971], [4.137, 3.984, 23.532], [8.139, 0.486, 21.95], [9.492, 9.362, 19.604], [8.095, 2.238, 23.909], [8.14, 7.485, 21.95], [0.382, 2.274, 18.631], [10.484, 4.031, 14.768], [6.726, 2.236, 22.434], [4.285, 9.148, 19.533], [4.208, 2.168, 20.048], [1.709, 5.753, 20.218], [2.888, 0.487, 21.946], [5.61, 0.486, 22.142], [9.391, 0.485, 23.533], [0.36, 0.486, 22.138], [1.474, 5.738, 22.428], [3.072, 7.526, 19.88], [5.285, 2.235, 23.959], [6.726, 9.236, 22.432], [8.243, 0.511, 19.862], [5.612, 7.485, 22.141], [9.388, 3.986, 23.536], [8.094, 9.239, 23.907], [8.249, 7.587, 19.749], [2.886, 3.986, 21.948], [0.036, 5.736, 23.957], [8.155, 3.885, 16.083], [2.844, 3.24, 15.204], [6.811, 0.277, 18.421], [1.944, 9.294, 12.411], [8.428, 7.737, 15.718], [1.52, 9.011, 16.283], [2.79, 0.75, 16.075], [1.835, 3.803, 11.709], [5.815, 4.477, 13.042], [2.857, 7.285, 14.635], [9.12, 1.215, 18.027], [1.556, 5.847, 16.589], [2.732, 7.601, 16.548], [4.066, 6.933, 17.917], [1.885, 9.212, 20.382], [6.635, 2.077, 16.685], [1.534, 7.676, 13.379], [6.8, 9.626, 16.136], [10.492, 7.5, 14.234], [1.389, 3.906, 15.987], [9.72, 2.383, 13.128], [7.966, 0.608, 16.498]]}, "structure_after_r2SCAN": {"cell_angstrom": [10.5, 10.5, 29.0], "elements": "O O O O O O O O O Si O O Si Si O Si Si Si O O O O O O O Si O O O O O Si O O O O O O O O O O Si Si Si O Si O O O Si O O O Si Si O O Si Si Si O Si O Si Si O O Si O Si Si O Hf O O O O O O O Hf Hf O O O Hf Hf O Hf O O O Hf Hf O Hf O O O Hf O O O O O O Hf O O O O Hf O O Hf O Hf Hf O O O O Hf O Hf O O O O O Hf O Hf Hf O Hf Hf O Hf O Hf O O Sr O O O Sr O Sr O O O O O Ta O O O Ta O O Ta Sr Ta", "tags": "1001000100101011101011011101100011011110001100100000001011101111101100002221211212211121211222111111121212112122211111221221121112222212212221221111111111111111111111", "positions_angstrom": [[2.89, 2.101, 10.106], [7.977, 2.748, 6.668], [0.426, 9.484, 7.25], [9.374, 10.369, 16.318], [2.584, 2.646, 5.541], [4.185, 0.449, 6.002], [9.515, 9.741, 5.064], [1.641, 5.722, 9.69], [2.039, 4.202, 7.567], [7.746, 1.691, 7.864], [9.845, 10.381, 11.995], [6.371, 1.012, 7.407], [2.328, 0.836, 9.246], [0.568, 9.525, 5.624], [7.012, 6.248, 14.872], [5.352, 5.198, 9.453], [1.292, 5.401, 11.219], [9.56, 9.828, 8.038], [5.438, 0.741, 9.873], [1.297, 8.131, 5.127], [8.565, 6.186, 9.873], [3.215, 10.016, 9.413], [8.597, 4.931, 5.427], [9.885, 7.874, 11.605], [7.559, 2.178, 9.394], [2.614, 2.562, 11.628], [0.085, 3.268, 6.039], [8.015, 5.819, 12.485], [5.886, 6.535, 10.143], [8.351, 9.051, 7.283], [9.152, 0.88, 7.868], [5.559, 10.349, 6.66], [3.989, 2.634, 12.47], [10.208, 5.281, 11.505], [2.138, 6.81, 7.302], [0.954, 0.47, 10.024], [9.474, 9.291, 9.54], [6.51, 2.32, 11.761], [7.631, 8.163, 11.265], [9.245, 4.48, 8.011], [2.243, 1.184, 7.693], [7.773, 6.522, 7.378], [9.036, 6.477, 11.39], [6.07, 7.71, 11.207], [9.147, 3.828, 6.502], [1.614, 5.299, 5.244], [5.353, 3.436, 12.021], [8.038, 7.598, 5.041], [1.598, 0.23, 5.291], [6.657, 4.666, 8.638], [1.607, 3.85, 6.049], [4.051, 5.562, 8.56], [10.165, 6.702, 6.407], [6.602, 9.758, 5.52], [6.815, 1.286, 10.537], [1.216, 6.734, 5.967], [1.476, 1.568, 12.33], [5.725, 7.144, 12.682], [4.805, 9.82, 9.421], [2.69, 1.112, 6.124], [6.619, 5.948, 13.369], [1.909, 6.496, 12.196], [8.873, 9.326, 11.06], [5.098, 8.852, 10.668], [0.873, 10.678, 11.628], [8.066, 5.465, 8.558], [4.941, 4.146, 10.616], [7.696, 0.051, 10.987], [8.619, 6.443, 6.005], [5.19, 9.317, 7.892], [2.451, 5.576, 8.315], [8.099, 9.102, 5.671], [5.697, 4.762, 21.923], [4.227, 8.262, 23.31], [2.932, 3.015, 23.685], [4.592, 4.746, 18.058], [5.374, 10.012, 23.736], [7.026, 6.599, 20.056], [9.562, 3.072, 19.932], [8.226, 4.763, 21.733], [7.1, 4.957, 18.106], [6.814, 6.512, 22.214], [1.563, 3.015, 22.21], [1.811, 4.655, 18.067], [9.542, 6.583, 19.842], [1.699, 8.443, 18.144], [1.564, 10.014, 22.208], [0.505, 6.554, 18.397], [0.125, 3.012, 23.737], [3.097, 1.176, 19.549], [4.33, 6.51, 19.945], [2.932, 10.016, 23.683], [2.93, 6.518, 23.684], [4.227, 1.262, 23.313], [8.466, 4.816, 19.625], [1.796, 2.989, 20.032], [3.212, 4.677, 19.608], [0.86, 2.942, 16.386], [4.348, 1.467, 17.755], [6.786, 8.284, 17.992], [5.503, 10.018, 17.592], [2.977, 8.264, 21.726], [4.085, 9.742, 16.154], [5.372, 6.511, 23.736], [9.663, 8.064, 17.785], [8.181, 6.515, 23.689], [7.013, 3.03, 19.95], [5.741, 3.018, 18.288], [0.447, 4.764, 21.924], [7.176, 9.968, 20.165], [0.448, 8.264, 21.923], [0.125, 10.014, 23.736], [9.478, 8.263, 23.316], [1.494, 1.139, 18.187], [9.83, 4.858, 17.955], [5.684, 6.474, 18.488], [8.634, 2.237, 14.81], [0.222, 9.986, 17.712], [4.226, 4.761, 23.314], [8.227, 1.263, 21.731], [9.553, 10.124, 19.381], [8.183, 3.015, 23.69], [8.228, 8.262, 21.731], [0.448, 3.0, 18.426], [10.6, 4.842, 14.628], [6.814, 3.014, 22.216], [4.345, 9.914, 19.317], [4.277, 2.929, 19.82], [1.79, 6.519, 19.983], [2.977, 1.264, 21.727], [5.699, 1.264, 21.924], [9.48, 1.262, 23.314], [0.448, 1.263, 21.92], [1.562, 6.515, 22.21], [3.13, 8.3, 19.658], [5.374, 3.012, 23.74], [6.815, 10.013, 22.213], [8.293, 1.256, 19.638], [5.701, 8.262, 21.922], [9.477, 4.763, 23.317], [8.183, 10.016, 23.688], [8.305, 8.351, 19.541], [2.974, 4.764, 21.729], [0.124, 6.514, 23.738], [8.315, 4.518, 15.978], [2.93, 3.998, 15.006], [6.857, 0.995, 18.191], [1.787, 9.514, 12.243], [8.27, 8.346, 15.641], [1.51, 9.77, 16.036], [2.844, 1.483, 15.828], [1.822, 3.95, 11.666], [5.867, 4.504, 13.11], [2.75, 7.878, 14.449], [9.179, 1.928, 17.784], [1.593, 6.591, 16.449], [2.731, 8.369, 16.328], [4.12, 7.727, 17.683], [1.965, 9.983, 20.168], [6.679, 2.806, 16.476], [1.311, 7.956, 13.257], [6.756, 10.364, 15.889], [10.348, 7.955, 14.26], [1.504, 4.657, 15.849], [9.922, 3.184, 13.077], [7.971, 1.302, 16.275]]}, "run_times": ["melt and quench of 2 cells with the learned potential PET-MAD, 64 runs (166 atoms): 3,141 to 6,192 s each on 4 vCPUs (AMD EPYC).", "r²SCAN relaxation, 128 runs (166 atoms): 117 to 1,399 s each on 16 vCPUs (AMD EPYC, Intel Xeon).", "HSE06 single point, 4 runs (166 atoms): 472 to 750 s each on 16 vCPUs (AMD EPYC, Intel Xeon)."]}